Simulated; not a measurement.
{"formula": "PtSn2", "space_group": "P2_1/c", "property": "plasma frequency and Fermi velocity", "method": {"name": "r²SCAN", "program": "The DFT code and BoltzTraP2 26.3.1", "known_error": "In our tests on 28 metals, its plasma frequencies missed the measured ones by 13% in the median and were mostly too high, most of all in the magnets Fe and FeSn, at 1.7 and 2.6 times the measured."}, "notes": ["BoltzTraP2 interpolated the bands from 1548 irreducible k-points. The sums over the Fermi surface are at 300 K, without spin–orbit coupling. The plasma frequency is Drude's, unscreened. All electrons are taken to have one mean free path λ, which isn't calculated. Correlations that make electrons heavier are left out."], "structure": {"cell": {"a": 6.936, "b": 6.599, "c": 6.9, "beta": 118.05}, "sites": [["Pt", "4e", 0.2287, 0.0042, 0.2089], ["Sn", "4e", 0.1496, 0.634, 0.3152], ["Sn", "4e", 0.361, 0.1331, 0.6277]], "relaxed_in": "r²SCAN", "starting_structure": "a calculated one from the Open Quantum Materials Database"}, "values": {"plasma_frequency_eV": 4.89, "rms_fermi_velocity_1e5_m_per_s": 6.99, "resistivity_times_mean_free_path_1e-16_ohm_m2": 15.8, "lowest_plasma_frequency_eV": 3.99, "highest_plasma_frequency_eV": 5.67, "resistivity_times_mean_free_path_along_best_axis_1e-16_ohm_m2": 12.5, "resistivity_times_mean_free_path_along_worst_axis_1e-16_ohm_m2": 20.7}, "ground_state": {"method": "r²SCAN", "program": "dft", "energy_above_hull_meV_per_atom": 14, "magnetic_order": "none"}, "notes_on_the_results": {"notes": ["The plasma frequency is 5.67 eV along b, 4.86 at 17° from c and 3.99 at 17° from the normal to the bc plane, with a root mean square of 4.89. On their own k-mesh, these sums have 0.43 states per eV and atom at the Fermi level.", "The resistivity times λ is 12.5 × 10⁻¹⁶ Ω m² along b, 16.3 at 11° from c and 20.7 at 11° from the normal to the bc plane, with a harmonic mean of 15.8.", "The remaining notes are on the crystal's structure and ground state.", "The crystal lies 14 meV per atom above another structure of this formula, a measured one (COD 1539835) in space group Fm-3m."]}, "run_times": {"this_property": ["r²SCAN single point with band energies, 8 runs (12 atoms, 180 k-points): from 8 s (bands at 86 k-points) to 95 s (bands at 576 k-points) on 16 vCPUs, summing to 4.7 min.", "BoltzTraP2, band interpolation and Boltzmann transport, 4 runs (12 atoms, 6 bands): from 6 s (576 irreducible k-points) to 14 s (1,548 irreducible k-points) on 4 vCPUs (AMD EPYC), summing to 35 s.", "Together these used 77 vCPU-minutes."]}}